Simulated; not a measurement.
{"formula": "Np2O2Cl5", "space_group": "C2/m", "property": "electric field gradients and quadrupole couplings", "method": {"name": "r²SCAN+U (U = 1 eV on Np)", "program": "dft", "known_error": "In our tests on 74 crystals, none a known magnet or with a U, 83 quadrupole couplings lay typically 10% from the measured ones, but small ones can be far off, and in four salts with nearly degenerate d orbitals Fe's Mössbauer splittings were mostly 1.6 to 3 times too large."}, "notes": ["The gradients are for atoms at rest. Vzz is the tensor's principal value of largest size. A coupling is the size of eQVzz/h, for the isotope's tabulated quadrupole moment Q (Stone, IAEA, INDC(NDS)-0833, 2021). A site's number counts its element's sites in the structure's order.", "Spin–orbit coupling is left out, which can move the gradients at and beside Np. In our tests it moved some heavy elements' by next to nothing, and Bi's in Bi₂Se₃ by over half.", "The gradients are those of the magnetic state, whose order, uneven filling of the orbitals or slight distortion can give a site a gradient or an asymmetry that the structure's symmetry forbids. Where it makes a site's atoms differ, the largest is given. An NQR line leaves out the hyperfine field of that order, which would split it.", "The remaining notes are on the crystal's structure and ground state.", "The ground state's moments on neptunium are the spins alone, without the orbital moments that spin–orbit coupling brings. The real moments on neptunium, and their order, may be quite different, or they may vanish.", "r²SCAN+U can choose the wrong magnetic order, or give one to a crystal that really has none."], "caution": "Some of these results are doubtful; see the notes after them.", "structure": {"cell": {"a": 13.839, "b": 8.465, "c": 4.086, "beta": 93.12}, "sites": [["Np", "4i", 0.1997, 0, 0.0156], ["O", "4i", 0.2004, 0, 0.5131], ["Cl", "2a", 0, 0, 0], ["Cl", "8j", 0.14, 0.3097, 0.9557]], "relaxed_in": "r²SCAN+U (U = 1 eV on Np)", "starting_structure": "a calculated one, made by putting other elements into a structure from the Materials Project or the Crystallography Open Database and relaxing it with the learned potential PET-OMat"}, "values": {"sites": {"Np": {"Vzz_1e21_V_per_m2": null}, "O": {"Vzz_1e21_V_per_m2": 2.84, "asymmetry": 0.26, "isotope": "17O", "quadrupole_coupling_size_MHz": 1.76, "highest_NQR_line_MHz": 0.521}, "Cl1": {"Vzz_1e21_V_per_m2": 10.5, "asymmetry": 0.3, "Vzz_axis": "along a (towards a neighbouring Np)", "isotope": "35Cl", "quadrupole_coupling_size_MHz": 20.8, "highest_NQR_line_MHz": 10.6}, "Cl2": {"Vzz_1e21_V_per_m2": 6.19, "asymmetry": 0.69, "Vzz_axis": "at 35° to its shortest bond (to Np)", "isotope": "35Cl", "quadrupole_coupling_size_MHz": 12.2, "highest_NQR_line_MHz": 6.57}}}, "ground_state": {"method": "r²SCAN+U", "program": "dft", "energy_above_hull_meV_per_atom": 17, "magnetic_order": "ferromagnetic", "kind_of_order_is_decided_in_this_method": false}, "notes_on_the_results": {"notes": ["In 10²¹ V/m², Vzz comes out as −38.3 (asymmetry 0.18) at Np. That isn't given as a value, since the f shell may be partly filled, and this calculation can't be relied on for which of its orbitals are filled.", "By Löwdin's projections, Cl1's p orbital along the axis of Vzz holds 1.67 electrons, and the two across it 1.86 each on average; Cl2's p orbital along the axis of Vzz holds 1.69 electrons, and the two across it 1.82 each on average. These counts move charge from anions to cations, so they compare only between sites with like neighbours, and to about 0.03 electron. In our tests an imbalance of under 0.2 electron followed the gradient poorly.", "At O, a coarser mesh of k-points may change the gradient by up to a quarter, or by 0.04 × 10²¹ V/m² where it is small.", "The remaining notes are on the crystal's structure and ground state.", "The crystal's relaxation began in space group Cmmm with 9 atoms in the primitive cell, and didn't keep that symmetry.", "The magnetic order is undecided, since the lowest states are too close to rank with confidence.", "The electrons with a U may settle in several states, and this is the lowest that a search found in this cell. An order of f orbitals can distort a crystal far more here than it really does.", "The crystal comes out as a metal with its U, which suits insulators: a U favours moments, and an order of charges or orbitals that would open a gap can be missed."]}, "run_times": {"this_property": ["r²SCAN+U single point with electric field gradients, 2 runs (9 atoms, spin-polarised): 3.8 min (832 k-points) and 5.5 min (1,700 k-points) on 16 vCPUs (Intel Xeon).", "r²SCAN+U single point (9 atoms, 360 k-points, spin-polarised): 2.4 min on 16 vCPUs (Intel Xeon).", "Together these used 3.1 vCPU-hours."]}}